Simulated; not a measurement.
{"formula": "Bi2MoO6", "space_group": "P2_1/c", "property": "relaxed structure and ground state", "method": {"name": "r²SCAN+D4", "program": "dft", "in_general": "The crystal is relaxed with density functional theory in a plane-wave PAW code, using r²SCAN+D4, with spin. That is r²SCAN, a meta-GGA functional, with the D4 correction for dispersion forces. DFT starts from a learned potential's guess (PET-MAD or PET-OMat) where that lies near the starting structure, and from the starting structure too where the guess goes far. A few collinear magnetic orders are tried wherever a moment survives, and the relaxation keeps the starting symmetry unless such an order lowers it. All this is at 0 K, for perfectly ordered crystals, without zero-point energy, spin–orbit coupling or a Hubbard U. D4 adds an attraction between pairs of atoms, whose strength goes by their elements, their numbers of neighbours and their estimated charges, and a term for triples. For many elements the pairs' strength can change abruptly with the number of neighbours, which put steps of up to 40 meV per atom in the energies of their measured crystals as we scaled the cells. Such steps turned up with Be, Na, Mg, K, Ca, Cr, Mn, Fe, Co, Ni, Rb, Sr, Tc, Ru, Pd, In, Sn, Cs, Ba, Eu, Re, Os, Tl and Pb, though seldom with some of them. Smaller ones, of up to about 7 meV per atom, also turned up with some of the other elements, most often Mo and W.", "caveats": ["Spin–orbit coupling, which is left out, may narrow this gap. In our tests on 266 insulators with bismuth, pooled over methods from PBE and r²SCAN to hybrids and G₀W₀, it took 0.45 eV off the gap in the median, and up to 1.7."]}, "structure": {"cell": {"a": 17.268, "b": 22.509, "c": 5.574, "beta": 90.54}, "sites": [["Bi", "4e", 0.0719, 0.1926, 0.0194], ["Bi", "4e", 0.0895, 0.6908, 0.0672], ["Bi", "4e", 0.0904, 0.5692, 0.4949], ["Bi", "4e", 0.241, 0.5695, 0.9984], ["Bi", "4e", 0.2412, 0.1952, 0.4976], ["Bi", "4e", 0.243, 0.6888, 0.5626], ["Bi", "4e", 0.4054, 0.694, 0.992], ["Bi", "4e", 0.4104, 0.0648, 0.4972], ["Mo", "4e", 0.0841, 0.0677, 0.5013], ["Mo", "4e", 0.2649, 0.0619, 0.001], ["Mo", "4e", 0.416, 0.1842, 0.006], ["Mo", "4e", 0.4182, 0.5578, 0.5071], ["O", "4e", 0.0141, 0.0938, 0.7049], ["O", "4e", 0.0139, 0.2488, 0.2768], ["O", "4e", 0.0349, 0.04, 0.251], ["O", "4e", 0.0429, 0.6542, 0.4077], ["O", "4e", 0.1381, 0.0087, 0.6259], ["O", "4e", 0.1377, 0.133, 0.4085], ["O", "4e", 0.1648, 0.6149, 0.7483], ["O", "4e", 0.1673, 0.7495, 0.2596], ["O", "4e", 0.1728, 0.6159, 0.25], ["O", "4e", 0.1796, 0.2488, 0.7481], ["O", "4e", 0.2036, 0.0086, 0.1232], ["O", "4e", 0.2067, 0.1163, 0.8726], ["O", "4e", 0.2988, 0.6509, 0.9049], ["O", "4e", 0.3126, 0.0992, 0.2545], ["O", "4e", 0.3178, 0.0274, 0.7567], ["O", "4e", 0.3403, 0.229, 0.121], ["O", "4e", 0.3478, 0.7456, 0.2528], ["O", "4e", 0.3514, 0.6061, 0.3705], ["O", "4e", 0.3668, 0.5094, 0.7082], ["O", "4e", 0.3719, 0.1398, 0.7732], ["O", "4e", 0.4586, 0.1434, 0.2479], ["O", "4e", 0.4714, 0.5227, 0.2703], ["O", "4e", 0.4774, 0.6007, 0.6981], ["O", "4e", 0.4884, 0.2279, 0.8786]], "relaxed_in": "r²SCAN+D4", "starting_structure": "a measured one from the Crystallography Open Database", "before_relaxation": {"space_group": "P2_1/c", "cell": {"a": 17.244, "b": 22.429, "c": 5.586, "beta": 90.49}, "sites": [["Bi", "4e", 0.0728, 0.1925, 0.0183], ["Bi", "4e", 0.0895, 0.6906, 0.0668], ["Bi", "4e", 0.0912, 0.5691, 0.4962], ["Bi", "4e", 0.2421, 0.5694, 0.9992], ["Bi", "4e", 0.2432, 0.1954, 0.4969], ["Bi", "4e", 0.2439, 0.6887, 0.563], ["Bi", "4e", 0.4067, 0.6938, 0.9903], ["Bi", "4e", 0.4111, 0.0641, 0.4994], ["Mo", "4e", 0.0837, 0.0686, 0.4985], ["Mo", "4e", 0.2672, 0.0616, 0.0025], ["Mo", "4e", 0.4161, 0.1829, 0.0125], ["Mo", "4e", 0.4179, 0.5567, 0.5033], ["O", "4e", 0.0128, 0.0942, 0.7], ["O", "4e", 0.0151, 0.2485, 0.276], ["O", "4e", 0.0359, 0.0424, 0.246], ["O", "4e", 0.0439, 0.6556, 0.411], ["O", "4e", 0.1361, 0.0092, 0.62], ["O", "4e", 0.1364, 0.134, 0.411], ["O", "4e", 0.1659, 0.6149, 0.749], ["O", "4e", 0.1684, 0.7495, 0.258], ["O", "4e", 0.172, 0.6158, 0.252], ["O", "4e", 0.1813, 0.2485, 0.748], ["O", "4e", 0.2039, 0.0088, 0.122], ["O", "4e", 0.2088, 0.1157, 0.871], ["O", "4e", 0.2982, 0.652, 0.904], ["O", "4e", 0.3129, 0.0991, 0.259], ["O", "4e", 0.3198, 0.0256, 0.76], ["O", "4e", 0.3415, 0.2281, 0.128], ["O", "4e", 0.3498, 0.7453, 0.253], ["O", "4e", 0.3515, 0.6045, 0.366], ["O", "4e", 0.3659, 0.5092, 0.709], ["O", "4e", 0.3733, 0.1375, 0.781], ["O", "4e", 0.4604, 0.1445, 0.253], ["O", "4e", 0.472, 0.5223, 0.269], ["O", "4e", 0.4753, 0.6016, 0.689], ["O", "4e", 0.4882, 0.2275, 0.883]]}}, "values": {"volume_Å3_per_atom": 15.04, "density_g_per_cm3": 7.48, "formation_energy_eV_per_atom": -1.783, "band_gap_eV": 2.82, "least_direct_gap_eV": 2.82, "magnetic_order": "none"}, "measured": ["The calculation began from the structure of COD 1525625 (Begue et al., Solid State Sciences, 2000)."], "notes_on_the_results": {"notes": ["Relaxed Bi₂MoO₆: space group P2_1/c, 144 atoms in the primitive cell, 15.04 Å³ per atom, 7.48 g/cm³", "Neighbours: Bi1 and Bi4 have 8 O (3 at 2.12 to 2.20 and 5 at 2.60 to 3.04 Å). Bi2 has 7 O at 2.16 to 2.94 Å [1 more O at 3.20 Å]. Bi3 has 8 O (3 at 2.14 to 2.24 and 5 at 2.53 to 3.00 Å). Bi5 has 8 O at 2.14 to 2.99 Å. Bi6 has 8 O at 2.21 to 2.86 Å. Bi7 has 8 O (3 at 2.12 to 2.14 and 5 at 2.64 to 3.05 Å) [distorted BiO₃ trigonal pyramid]. Bi8 has 8 O at 2.29 to 2.71 Å. Mo1, Mo2, Mo3 and Mo4 have 4 O at 1.74 to 1.83 Å [MoO₄ tetrahedron, angles 104 to 123°]. O1, O3, O16, O19, O20 and O21 have 1 Mo at 1.74 to 1.80 Å and 2 Bi (1 at 2.38 to 2.63 and 1 at 2.83 to 3.04 Å). O2 has 4 Bi (3 at 2.13 to 2.38 and 1 at 2.94 Å). O4 and O13 have 3 Bi at 2.13 to 2.29 Å. O5, O11, O12, O18, O22, O23 and O24 have 1 Mo at 1.74 to 1.80 Å and 2 Bi at 2.61 to 3.01 Å. O6, O14 and O15 have 1 Mo at 1.81 to 1.83 Å and 2 Bi (1 at 2.29 to 2.32 and 1 at 2.78 to 2.92 Å). O7 has 4 Bi (2 at 2.16, 1 at 2.38 and 1 at 2.79 Å). O8 has 4 Bi (2 at 2.16 to 2.21 and 2 at 2.53 to 2.57 Å, the nearest two 120° apart). O9 has 4 Bi at 2.12 to 2.68 Å. O10 and O17 have 4 Bi (2 at 2.12 to 2.15 and 2 at 2.56 to 2.82 Å, the nearest two 120 to 124° apart). The shortest Bi–Bi distance is 3.62 Å, Bi–Mo 3.72 Å and Mo–Mo 3.78 Å.", "Formation energy: −1.783 eV per atom, from rhombohedral Bi (space group R-3m), bcc Mo (space group Im-3m) and O₂ molecules.", "Magnetism: no moments survive from a start with parallel spins.", "Band gap (r²SCAN+D4): 2.82 eV, direct, at a point near k = (0.2, 0, 0.49). The conduction bands are as low at the zone-boundary point k = (0, 0.5, 0.5), to within 0.01 eV. Spin–orbit coupling, which is left out, may narrow this gap. In our tests on 266 insulators with bismuth, pooled over methods from PBE and r²SCAN to hybrids and G₀W₀, it took 0.45 eV off the gap in the median, and up to 1.7. Here k is in the reciprocal axes of the conventional cell."]}, "run_times": {"this_calculation": ["The learned potential PET-MAD, first guess at the structure, which DFT may not use (144 atoms): 48 s on 4 vCPUs (AMD EPYC).", "r²SCAN+D4 single point (144 atoms, 6 k-points, spin-polarised): 3.5 min on 16 vCPUs (AMD EPYC).", "r²SCAN+D4 relaxation, 2 runs (144 atoms): 3.2 min (6 k-points, 12 steps) and 7.6 min (28 k-points, 2 steps) on 16 vCPUs (Intel Xeon).", "r²SCAN+D4 single point with band energies, 5 runs (144 atoms, 6 k-points): from 1.7 min (bands at 18 k-points) to 4.0 min (bands at 28 k-points) on 16 vCPUs, summing to 12 min.", "Together these used 7.2 vCPU-hours."]}}